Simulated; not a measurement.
{"material": "amorphous SiO₂/largely crystalline HfO₂ with an oxide layer of 75% Mg and 25% Ge", "family": "dipole layers between amorphous silica and largely crystalline hafnia", "design": {"dopant": "Ge", "codopant": "Mg", "share": 75}, "added_cations_1e14_per_cm2": {"Ge": 1.81, "Mg": 5.44}, "method": "Learned potentials made this structure. NEP89 quenched the two films, and PET-MAD relaxed them, and then, with every mass set to 25 u, melted the middle of the stack at 5000 K, held it at 3200 K for 4.5 ps, cooled it to 1400 K in 9 ps and then to 100 K, and relaxed it. r²SCAN at 500 eV (PAW, Γ point, dipole correction) then relaxed it for up to 12 steps, towards 0.12 eV/Å. Atoms tagged 0 stayed where the potentials put them, and those tagged 2 moved as one body. The undoped stacks' and crystalline oxides' values were calculated beforehand in the DFT code, with the same PAW files. A threshold shift is the vacuum step of a blank, which is the same stack with a layer of HfO₂, less this stack's.", "check_against_measurements": "This method missed its check: for six elements, differences between mean shifts were 0.32 V off, where 0.25 was allowed and predicting no change gives 0.44. That supports a large change's direction, and not its size. The other quantities are unchecked. No measured shift was compared for Ge.", "limits": "There is no silicon channel, gate metal or fixed charge, and the layer was put at the interface by hand. The potentials have no explicit long-range electrostatics. PET-MAD's energies favour large dipoles more than r²SCAN's do, so it probably exaggerates differences between layers. The slab's free faces can set its gap. The melt's height is fixed by an assumed volume for each oxide, which the added thickness mostly repeats.", "note": "This is one small glass. Its step scatters from glass to glass by 0.6 to 1.2 V, depending on the layer, so only the mean of many is a prediction. A state's shares are as the DFT code divides it among the atoms, and another division would give other shares.", "zero_of_the_shifts": "The blank only adds HfO₂ to HfO₂, which should shift nothing, yet its vacuum step lies 0.26 ± 0.05 V from that of the stack with no layer, for an unknown cause. So the zero of these shifts is unsure by about that much, and those from the blank were mostly more negative than the measured ones.", "threshold_shift_of_all_cells_V": {"mean": -0.305, "standard_error": 0.086, "cells": 127, "mean_from_the_stack_with_no_layer": -0.042}, "r2SCAN": {"vacuum_step_hafnia_less_silica_eV": -0.612, "slab_gap_eV": 4.108, "highest_filled_state_shares": {"Si": 0.01, "O": 0.95, "Hf": 0.01, "Mg": 0.01, "Ge": 0.02}, "lowest_empty_state_shares": {"Si": 0.04, "O": 0.57, "Hf": 0.09, "Mg": 0.05, "Ge": 0.25}, "threshold_shift_V": -0.932, "largest_force_left_eV_per_angstrom": 0.091, "dopants": {"Ge": {"effective_coordination_number": 3.85, "oxygen_bond_angstrom": 1.748, "share_of_its_oxygens_on_Si": 0.25, "share_of_its_oxygens_on_Hf": 0.5}, "Mg": {"effective_coordination_number": 4.44, "oxygen_bond_angstrom": 2.066, "share_of_its_oxygens_on_Si": 0.5, "share_of_its_oxygens_on_Hf": 0.5}}, "Si_O_Si_bridges": 43, "oxygens_on_one_Si": 10, "O_O_bonds": 0}, "structure_from_the_learned_potentials": {"cell_angstrom": [10.5, 10.5, 28.0], "elements": "Si O Si Si Si O O O O Si O O Si O O O O O Si O O Si O O Si Si O Si O Si O O O O Si O O Si O Si O O O Si Si O Si Si Si O Si O O O Si O O O O O O O O Si O O O O O Si O O Hf O Hf O O O O O O Hf O O O Hf Hf O Hf O O Hf Hf Hf O O Hf O Hf O O Hf Hf Hf O Hf O O O Hf O O Hf Hf Hf O O O O O O Hf O O Hf O O O O O O O O O O Hf O O Hf Hf O O O O Mg Mg O O O Mg Ge O O Mg O O O O O Mg Mg Ge", "tags": "000010011100010000011100110110011101101110000110110000111001101111001000221212122212212122222111211121122122221122122121122111222221111112111111111111111111111111", "positions_angstrom": [[8.664, 9.329, 6.19], [10.185, 8.838, 6.13], [7.684, 6.596, 6.044], [7.259, 2.282, 8.47], [9.48, 8.514, 10.81], [2.057, 10.131, 6.112], [5.978, 1.662, 7.676], [1.778, 6.7, 14.434], [3.718, 0.067, 12.21], [2.844, 2.427, 8.99], [9.453, 3.037, 5.197], [3.985, 9.291, 7.587], [4.941, 5.082, 6.217], [9.578, 10.099, 10.44], [10.035, 4.465, 7.446], [1.264, 8.725, 8.175], [8.048, 9.364, 7.711], [1.68, 3.224, 8.243], [7.469, 8.053, 8.51], [2.209, 8.413, 12.582], [3.224, 7.706, 9.521], [2.233, 9.923, 12.027], [6.226, 5.941, 5.7], [8.746, 0.332, 5.58], [5.296, 4.446, 9.2], [2.993, 7.428, 13.698], [8.416, 2.32, 7.354], [8.921, 1.04, 10.73], [4.204, 3.232, 9.288], [5.539, 1.998, 6.13], [4.389, 0.881, 5.86], [0.358, 1.698, 14.82], [0.382, 7.753, 10.329], [7.734, 1.325, 9.657], [3.386, 0.126, 6.901], [2.26, 2.368, 10.563], [0.642, 4.527, 10.019], [2.026, 5.938, 6.064], [8.29, 1.199, 12.202], [5.205, 10.281, 11.482], [6.765, 3.734, 9.061], [6.88, 1.986, 5.207], [7.811, 8.13, 5.442], [4.512, 8.522, 8.888], [0.859, 4.606, 8.36], [8.811, 6.516, 14.13], [0.753, 3.103, 10.879], [1.22, 8.806, 6.554], [5.158, 5.424, 12.205], [5.181, 5.39, 10.529], [9.922, 4.499, 5.817], [8.8, 5.603, 5.422], [1.813, 5.718, 7.665], [5.887, 7.891, 8.369], [1.319, 1.924, 13.528], [0.795, 3.127, 12.503], [6.062, 9.406, 12.508], [4.932, 5.23, 7.82], [3.539, 5.602, 5.598], [1.962, 9.818, 10.441], [5.556, 1.391, 11.433], [0.9, 5.006, 5.301], [4.989, 9.597, 10.039], [1.718, 8.416, 9.657], [8.141, 7.984, 9.982], [9.284, 8.308, 12.372], [4.967, 3.49, 5.906], [1.839, 7.519, 5.811], [1.241, 0.507, 12.69], [8.409, 1.913, 5.783], [7.998, 6.759, 7.658], [3.024, 1.074, 8.145], [6.182, 5.215, 21.277], [7.294, 3.465, 20.987], [4.592, 10.467, 18.549], [10.015, 10.463, 20.789], [8.669, 1.555, 18.786], [7.625, 1.716, 22.801], [8.772, 5.298, 18.86], [4.816, 1.712, 22.753], [10.014, 3.458, 20.785], [3.518, 10.462, 22.376], [3.074, 3.425, 16.925], [2.046, 10.462, 20.984], [7.296, 10.467, 20.988], [6.737, 2.222, 12.941], [0.931, 1.712, 21.266], [3.402, 1.711, 18.916], [0.932, 8.712, 21.269], [2.374, 8.713, 22.799], [2.373, 1.715, 22.792], [8.77, 3.462, 22.374], [0.932, 5.211, 21.267], [9.661, 3.458, 18.694], [5.715, 1.329, 14.372], [7.928, 3.718, 13.404], [6.183, 8.716, 21.275], [5.82, 7.022, 17.216], [9.861, 7.095, 18.537], [5.579, 2.88, 16.914], [4.766, 10.465, 20.793], [4.537, 7.17, 18.693], [1.72, 5.118, 17.428], [8.77, 10.465, 22.376], [7.627, 5.213, 22.803], [1.938, 1.818, 17.52], [10.068, 1.713, 22.746], [4.817, 5.214, 22.752], [2.045, 6.962, 20.985], [6.18, 1.716, 21.276], [3.437, 5.453, 18.423], [0.646, 0.21, 17.082], [3.519, 6.961, 22.377], [3.516, 3.462, 22.376], [9.956, 10.415, 18.755], [10.013, 6.961, 20.785], [4.816, 8.712, 22.749], [8.572, 0.487, 16.172], [2.373, 5.212, 22.798], [2.854, 2.268, 13.896], [5.962, 1.711, 19.103], [8.772, 6.963, 22.377], [7.626, 8.719, 22.803], [0.7, 1.726, 19.174], [4.571, 3.436, 18.556], [0.758, 5.115, 19.154], [4.765, 6.963, 20.792], [10.068, 5.21, 22.742], [4.765, 3.463, 20.794], [2.045, 3.464, 20.981], [10.068, 8.708, 22.745], [6.701, 5.092, 15.484], [3.311, 0.569, 16.578], [5.826, 8.782, 19.176], [3.472, 8.742, 18.026], [7.119, 8.566, 16.934], [8.168, 3.469, 17.233], [7.294, 6.966, 20.992], [7.211, 1.668, 17.355], [7.232, 5.318, 17.384], [8.666, 8.977, 18.309], [0.573, 8.729, 19.202], [0.761, 6.803, 17.148], [6.95, 8.711, 15.018], [2.47, 9.173, 16.205], [3.826, 2.303, 12.121], [3.751, 8.512, 14.697], [8.401, 6.929, 17.025], [0.349, 9.233, 14.978], [4.232, 2.168, 15.486], [10.173, 0.212, 15.532], [6.04, 10.409, 17.128], [0.544, 3.438, 17.2], [5.395, 9.756, 14.404], [5.122, 3.816, 12.594], [3.964, 6.376, 12.817], [5.934, 5.037, 19.015], [6.54, 6.117, 12.786], [10.06, 2.161, 10.387], [10.484, 7.526, 13.965], [7.5, 8.024, 13.219], [7.63, 5.295, 14.047]]}, "structure_after_r2SCAN": {"cell_angstrom": [10.5, 10.5, 28.0], "elements": "Si O Si Si Si O O O O Si O O Si O O O O O Si O O Si O O Si Si O Si O Si O O O O Si O O Si O Si O O O Si Si O Si Si Si O Si O O O Si O O O O O O O O Si O O O O O Si O O Hf O Hf O O O O O O Hf O O O Hf Hf O Hf O O Hf Hf Hf O O Hf O Hf O O Hf Hf Hf O Hf O O O Hf O O Hf Hf Hf O O O O O O Hf O O Hf O O O O O O O O O O Hf O O Hf Hf O O O O Mg Mg O O O Mg Ge O O Mg O O O O O Mg Mg Ge", "tags": "000010011100010000011100110110011101101110000110110000111001101111001000221212122212212122222111211121122122221122122121122111222221111112111111111111111111111111", "positions_angstrom": [[8.664, 9.329, 6.19], [10.185, 8.838, 6.13], [7.684, 6.596, 6.044], [7.259, 2.282, 8.47], [9.504, 8.49, 10.771], [2.057, 10.131, 6.112], [5.978, 1.662, 7.676], [1.869, 6.619, 14.349], [3.737, 0.042, 12.168], [2.837, 2.423, 8.98], [9.453, 3.037, 5.197], [3.985, 9.291, 7.587], [4.941, 5.082, 6.217], [9.608, 10.065, 10.361], [10.035, 4.465, 7.446], [1.264, 8.725, 8.175], [8.048, 9.364, 7.711], [1.68, 3.224, 8.243], [7.469, 8.053, 8.51], [2.252, 8.339, 12.443], [3.238, 7.677, 9.5], [2.269, 9.878, 11.957], [6.226, 5.941, 5.7], [8.746, 0.332, 5.58], [5.297, 4.431, 9.176], [3.053, 7.384, 13.58], [8.416, 2.32, 7.354], [8.945, 0.997, 10.679], [4.211, 3.205, 9.31], [5.539, 1.998, 6.13], [4.389, 0.881, 5.86], [0.563, 1.575, 14.755], [0.399, 7.714, 10.296], [7.727, 1.305, 9.643], [3.386, 0.126, 6.901], [2.239, 2.373, 10.538], [0.622, 4.53, 10.008], [2.026, 5.938, 6.064], [8.339, 1.115, 12.165], [5.223, 10.279, 11.463], [6.769, 3.732, 9.052], [6.88, 1.986, 5.207], [7.811, 8.13, 5.442], [4.512, 8.522, 8.888], [0.859, 4.606, 8.36], [8.878, 6.392, 13.99], [0.715, 3.092, 10.838], [1.22, 8.806, 6.554], [5.219, 5.422, 12.102], [5.154, 5.416, 10.443], [9.922, 4.499, 5.817], [8.8, 5.603, 5.422], [1.813, 5.718, 7.665], [5.887, 7.891, 8.369], [1.374, 1.891, 13.377], [0.721, 3.099, 12.457], [6.108, 9.444, 12.477], [4.932, 5.23, 7.82], [3.539, 5.602, 5.598], [1.995, 9.809, 10.372], [5.585, 1.387, 11.41], [0.9, 5.006, 5.301], [4.996, 9.605, 10.017], [1.736, 8.386, 9.641], [8.147, 7.968, 9.971], [9.309, 8.288, 12.327], [4.967, 3.49, 5.906], [1.839, 7.519, 5.811], [1.254, 0.479, 12.562], [8.409, 1.913, 5.783], [7.998, 6.759, 7.658], [3.024, 1.074, 8.145], [5.809, 5.043, 20.8], [6.92, 3.293, 20.51], [4.266, 10.38, 18.07], [9.642, 10.291, 20.312], [8.296, 1.353, 18.277], [7.251, 1.544, 22.324], [8.348, 5.005, 18.458], [4.442, 1.541, 22.276], [9.641, 3.286, 20.308], [3.144, 10.29, 21.899], [2.782, 3.317, 16.479], [1.672, 10.29, 20.507], [6.922, 10.295, 20.51], [6.817, 2.216, 12.869], [0.557, 1.54, 20.789], [3.032, 1.605, 18.498], [0.559, 8.54, 20.792], [2.0, 8.541, 22.321], [1.999, 1.543, 22.315], [8.396, 3.29, 21.897], [0.558, 5.039, 20.79], [9.327, 3.243, 18.211], [5.911, 1.427, 14.459], [8.066, 3.719, 12.976], [5.809, 8.545, 20.798], [5.377, 6.72, 16.768], [9.488, 6.838, 18.116], [5.373, 3.037, 16.62], [4.393, 10.293, 20.316], [4.131, 7.01, 18.244], [1.359, 5.014, 16.91], [8.396, 10.293, 21.899], [7.253, 5.042, 22.326], [1.624, 1.704, 17.057], [9.694, 1.541, 22.268], [4.443, 5.042, 22.274], [1.671, 6.79, 20.508], [5.806, 1.544, 20.799], [3.024, 5.309, 18.019], [0.539, -0.079, 16.761], [3.145, 6.79, 21.9], [3.142, 3.29, 21.899], [9.626, 10.218, 18.278], [9.639, 6.789, 20.308], [4.442, 8.54, 22.271], [8.549, 0.412, 15.746], [2.0, 5.04, 22.32], [2.909, 2.296, 13.62], [5.605, 1.509, 18.582], [8.398, 6.791, 21.9], [7.252, 8.547, 22.325], [0.324, 1.581, 18.682], [4.16, 3.371, 18.18], [0.372, 5.037, 18.657], [4.391, 6.791, 20.315], [9.694, 5.039, 22.265], [4.391, 3.291, 20.316], [1.672, 3.292, 20.503], [9.694, 8.536, 22.268], [6.542, 4.89, 14.99], [3.167, 0.516, 16.202], [5.506, 8.593, 18.662], [3.128, 8.625, 17.612], [6.726, 8.27, 16.742], [7.942, 3.261, 16.674], [6.921, 6.794, 20.515], [6.89, 1.527, 16.814], [6.823, 4.997, 16.975], [8.316, 8.78, 17.921], [0.206, 8.513, 18.736], [0.26, 6.601, 16.598], [6.878, 8.548, 14.851], [2.262, 9.14, 15.838], [3.894, 2.388, 11.901], [3.756, 8.517, 14.527], [7.962, 6.656, 16.728], [0.445, 9.163, 14.594], [4.104, 2.247, 15.223], [10.134, 0.059, 15.181], [5.743, 10.233, 16.62], [0.252, 3.322, 16.756], [5.42, 9.778, 14.434], [5.206, 3.813, 12.469], [4.024, 6.338, 12.725], [5.534, 4.906, 18.646], [6.63, 6.134, 12.534], [10.06, 2.132, 10.307], [10.521, 7.374, 13.88], [7.5, 7.998, 13.098], [7.687, 5.223, 13.754]]}, "run_times": ["melt and quench of 2 cells with the learned potential PET-MAD, 64 runs (162 atoms): 1,965 to 5,062 s each on 4 vCPUs (AMD EPYC, Intel Xeon).", "r²SCAN relaxation, 128 runs (162 atoms): 95 to 1,274 s each on 16 vCPUs (AMD EPYC, Intel Xeon).", "HSE06 single point, 3 runs (162 atoms): 422 to 584 s each on 16 vCPUs (AMD EPYC)."]}